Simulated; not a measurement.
{"formula": "LaV3O9", "space_group": "P2_1/m", "property": "effective masses", "method": {"name": "r²SCAN without spin–orbit coupling or phonons, as the bare bands' conductivity masses, averaged over each edge's carriers at 300 K", "program": "The DFT code and BoltzTraP2 26.3.1"}, "notes": ["A carrier's mass is the harmonic mean over directions.", "The distance to the next band is the least at one k-point, among the states within 0.1 eV of the edge.", "Coordinates of k are in the reciprocal axes of the conventional cell.", "The remaining notes are on the crystal's structure and ground state.", "In our tests on thirteen oxides of pentavalent V, the gap in r²SCAN was from 13% narrower than the measured one to 30% wider, and more often wider."], "caution": "Some of these results are doubtful; see the notes after them.", "values": {"electron_mass_mₑ": 3.1, "electron_masses_by_direction_mₑ": {"along b": 1.2, "at 24° from the normal to the ab plane": 13, "at 24° from a": 22}, "electron_density_of_states_mass_mₑ": 4.8, "effective_density_of_conduction_states_at_300_K_per_cm3": 2.6e+20, "conduction_bottom_at": "zone-boundary point k = (0.5, 0, 0)", "distance_to_the_next_conduction_band_eV": 0.05, "hole_mass_mₑ": 6.9, "hole_masses_by_direction_mₑ": {"along b": 5.0, "at 24° from c": 5.1, "at 24° from the normal to the bc plane": 28}, "hole_density_of_states_mass_mₑ": 11, "effective_density_of_valence_states_at_300_K_per_cm3": 9.3e+20, "valence_top_at": "zone-boundary point k = (0, 0, 0.5)", "distance_to_the_next_valence_band_eV": 0.0}, "structure": {"cell": {"a": 4.973, "b": 9.49, "c": 7.44, "beta": 100.25}, "sites": [["La", "2e", 0.0787, 0.25, 0.0011], ["V", "2e", 0.7359, 0.25, 0.3488], ["V", "4f", 0.4439, 0.5725, 0.3011], ["O", "2e", 0.0656, 0.25, 0.3534], ["O", "2e", 0.6143, 0.25, 0.125], ["O", "2e", 0.7168, 0.25, 0.723], ["O", "4f", 0.2225, 0.009, 0.1443], ["O", "4f", 0.2821, 0.1097, 0.7816], ["O", "4f", 0.3881, 0.5925, 0.5598]], "relaxed_in": "r²SCAN", "starting_structure": "a calculated one from the Materials Project"}, "ground_state": {"method": "r²SCAN", "program": "dft", "energy_above_hull_meV_per_atom": 14, "magnetic_order": "none"}, "notes_on_the_results": {"on_the_method": {"known_error": "We have no test on bands as narrow as its electrons' and holes', whose masses depend strongly on the functional, and whose real carriers often hop as small polarons."}}, "run_times": {"this_property": ["r²SCAN single point with band energies, 5 runs (26 atoms, 24 k-points): from 18 s (bands at 56 k-points) to 53 s (bands at 320 k-points) on 16 vCPUs (AMD EPYC), summing to 3.1 min.", "r²SCAN single point with band energies (26 atoms, 24 k-points, bands at 1 k-point): 10 s on 4 vCPUs (AMD EPYC).", "BoltzTraP2, band interpolation and Boltzmann transport (26 atoms, 10 bands, 551 irreducible k-points): 6 s on 4 vCPUs (Intel Xeon).", "Together these used 50 vCPU-minutes."]}}